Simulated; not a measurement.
{"material": "amorphous B₆₈C₃₂ at 1.972 g/cm³", "nominal_atomic_percent": {"B": 68.0, "C": 32.0}, "how_its_cells_were_made": "Learned potentials (NEPs) cooled 6 melts of about 100 atoms (starting temperature 2600 to 3000 K) at 6.2 to 25 K/ps, at the stated density. Of several coolings of each, the amorphous one of lowest energy was annealed by the learned potential PET-MAD. The amorphous ones were 6 from NEP89. VASP, in r²SCAN+rVV10 without spin, then relaxed each glass's atoms at 0 K. Springs hindered gas molecules from forming while it was hot. The density is an input. So fast a quench leaves far more dangling bonds than a real film has, and the composition may really crystallise or unmix.", "cell": "Number 2 of 6. One cell's values scatter about the glass's.", "atoms_in_the_cell": {"B": 68, "C": 32}, "structure": {"method": "A learned potential's quench, last relaxed in r²SCAN+rVV10 by our DFT code.", "cubic_cell_side_angstrom": 9.805, "positions_angstrom": {"B": [[0.43, 8.37, 0.7], [1.24, 4.43, 8.91], [9.08, 9.51, 2.37], [0.31, 4.46, 0.44], [5.1, 9.35, 2.27], [3.54, 5.44, 9.8], [7.68, 4.1, 4.01], [5.86, 3.93, 0.14], [2.08, 3.07, 4.87], [5.11, 7.77, 6.04], [1.49, 6.74, 7.09], [3.16, 1.56, 2.54], [9.63, 9.01, 4.06], [1.48, 8.79, 5.31], [0.78, 6.19, 8.59], [0.9, 3.48, 7.49], [2.74, 5.51, 6.73], [4.44, 1.45, 3.84], [5.15, 3.64, 3.42], [8.92, 6.66, 8.52], [3.74, 8.23, 3.86], [2.07, 2.49, 6.54], [5.23, 3.19, 6.31], [0.02, 0.65, 8.29], [9.27, 6.77, 3.73], [8.09, 1.95, 0.38], [3.53, 2.94, 3.82], [3.79, 4.14, 1.93], [5.7, 5.96, 6.24], [2.75, 6.89, 5.79], [5.74, 2.13, 1.99], [0.69, 1.0, 2.11], [9.33, 1.87, 5.46], [7.48, 2.74, 7.64], [7.05, 7.38, 2.21], [2.5, 8.78, 2.16], [9.02, 5.42, 2.32], [2.41, 5.69, 8.5], [0.82, 4.35, 4.69], [0.79, 5.49, 3.45], [8.63, 3.62, 0.47], [6.84, 6.54, 7.6], [1.25, 1.55, 5.32], [7.5, 4.63, 9.48], [0.43, 2.68, 4.15], [6.31, 9.12, 4.19], [1.86, 6.09, 1.93], [1.26, 3.45, 2.16], [1.39, 7.09, 3.39], [1.37, 0.26, 4.14], [9.71, 7.38, 6.25], [0.37, 8.77, 8.03], [0.04, 4.58, 6.37], [3.56, 2.86, 6.0], [6.53, 4.81, 1.75], [4.18, 6.47, 6.54], [6.21, 5.82, 0.12], [0.46, 1.78, 7.05], [8.99, 3.62, 5.06], [6.12, 0.94, 5.96], [4.13, 5.62, 8.08], [9.0, 3.04, 6.83], [1.82, 4.22, 6.14], [9.73, 7.94, 2.5], [4.46, 6.74, 1.85], [8.54, 0.5, 4.92], [7.33, 1.61, 1.98], [7.59, 8.19, 5.58]], "C": [[4.91, 0.5, 4.99], [6.59, 8.92, 2.63], [8.92, 7.72, 4.95], [0.72, 4.98, 1.86], [5.76, 4.53, 5.71], [1.11, 8.3, 6.74], [8.51, 2.77, 2.01], [0.07, 0.11, 0.88], [4.9, 4.94, 9.21], [0.1, 7.68, 9.14], [2.04, 0.42, 2.7], [4.01, 8.25, 2.3], [2.4, 7.69, 4.51], [0.12, 2.41, 2.53], [7.48, 6.0, 8.79], [6.0, 6.37, 1.65], [9.74, 6.06, 7.09], [8.52, 6.9, 2.35], [9.23, 0.93, 9.71], [7.28, 3.07, 9.26], [7.23, 9.72, 5.35], [4.79, 8.83, 4.86], [3.35, 5.66, 1.58], [6.56, 7.45, 6.49], [7.94, 4.25, 2.36], [5.35, 3.67, 1.78], [7.63, 0.16, 2.34], [6.2, 4.24, 4.39], [4.7, 1.04, 2.31], [6.26, 2.17, 6.83], [1.43, 7.69, 1.82], [2.76, 3.06, 2.24]]}}, "density": {"method": "It's an input.", "g_per_cm3": 1.97}, "pressure": {"method": "The static pressure at that density, in r²SCAN+rVV10 by our DFT code.", "known_error": "It was within 1.5 GPa of VASP's in 19 films. It depends on the quench, and isn't a prediction of a deposited film's stress.", "gpa": -5.4}, "thermal_conductivity": {"method": "Calculated by the harmonic theory of Allen and Feldman, in r²SCAN+rVV10 without spin, by our plane-wave PAW DFT code. That relaxed the cell's atoms again at its volume, to 0.003 eV/Å, and found its force constants by perturbation theory, at 500 eV and the k-point (¼, ¼, ¼). They were interpolated to 4×4×4 wavevectors. The long-ranged forces of the Born charges are left out in this cell, where the filled and empty levels at that k-point, which may be a defect's, lie within 0.5 eV, and the levels there are smeared by 0.05 eV. A mode's diffusivity sums its couplings to the others by the heat flux, and we gave that sum's delta function a Gaussian's standard deviation of 2.2 meV, which is four spacings of the lower half of the modes. The modes have Bose–Einstein statistics, and the structure is frozen at every temperature. Anharmonicity, the long free paths of sound waves, any electrons' heat and a film's interfaces are left out.", "known_error": "It failed its check, and can read far too low. For 17 films of silicon nitride, silicon and carbon at room temperature, it gave a median 0.7 of the measured value, and 0.4 to 1.0 for eight in ten. It told them apart no better than one constant does. Hydrogenated silicon came out at a third of the measured value, and a bulk diamond-like carbon at under a tenth. Three carbon films read 0.8 to 1.5 at room temperature, and 0.4 to 0.9 at 100 K.", "cautions": ["Some of these results are doubtful; see the notes after them."], "at_300_k_w_per_m_k": 1.48, "along_x_y_and_z_at_300_k_w_per_m_k": [1.72, 1.61, 1.1], "by_temperature_w_per_m_k": {"100 K": 0.41, "150 K": 0.725, "200 K": 1.02, "250 K": 1.27, "300 K": 1.48, "400 K": 1.76, "500 K": 1.93, "600 K": 2.04}, "notes_on_the_results": {"cautions": ["In this cell, some interpolated modes away from Γ are imaginary, and are left out.", "In this cell, halving or doubling the Gaussian changes the value at 300 K by 12%.", "In this cell, halving or doubling the Gaussian changes the value at 100 K by 38%."]}}, "run_times": ["r²SCAN+rVV10 relaxation, perturbation theory and Allen–Feldman sums in our DFT code (100 atoms): 324 s on 16 vCPUs (AMD EPYC)."]}